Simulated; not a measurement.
{"formula": "Ba2MnTiO6", "space_group": "R-3m", "property": "band gap", "method": {"name": "HSE06, without phonons or spin–orbit coupling", "program": "dft", "known_error": "In our tests on 44 magnetic insulators of 3d metals, HSE06 missed the measured gap, mostly an edge of absorption, by 0.7 eV on average, and was usually too wide."}, "notes": ["Whether the gap is direct is judged in the zone of the magnetic cell, which is twice as large as the crystal's primitive cell and folds its bands.", "Excitations within a partly filled d shell can absorb light far below this gap.", "The remaining notes are on the crystal's structure and ground state.", "r²SCAN+U can choose the wrong magnetic order, or give one to a crystal that really has none."], "caution": "The crystal's structure or ground state is in some doubt; see the notes after the results.", "values": {"band_gap_eV": 3.0, "gap_type": "indirect", "least_direct_gap_eV": 3.05, "sizes_of_the_largest_moments_within_atomic_spheres_μB": {"Mn": 2.67}}, "structure": {"cell": {"a": 5.694, "c": 27.866}, "sites": [["Ba", "6c", 0, 0, 0.1296], ["Ba", "6c", 0, 0, 0.2849], ["Mn", "3a", 0, 0, 0], ["Mn", "3b", 0, 0, 0.5], ["Ti", "6c", 0, 0, 0.4069], ["O", "18h", 0.1484, 0.8516, 0.4566], ["O", "18h", 0.1629, 0.8371, 0.039]], "relaxed_in": "r²SCAN+U (U = 1.7 eV on Mn and 1.4 eV on Ti)", "starting_structure": "a calculated one from the Materials Project"}, "ground_state": {"method": "r²SCAN+U", "program": "dft", "energy_above_hull_meV_per_atom": 26, "band_gap_eV": 1.92, "magnetic_order": "antiferromagnetic"}, "notes_on_the_results": {"notes": ["The remaining notes are on the crystal's structure and ground state.", "The crystal lies 26 meV per atom above another structure of this formula, one from our own calculations in space group R3m."]}, "run_times": {"this_property": ["HSE06 single point with band energies (40 atoms, 18 k-points, bands at 7 k-points, spin-polarised): 2.0 min on 32 vCPUs (Intel Xeon)."]}}